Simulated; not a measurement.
{"formula": "Rb2SiH2F4", "space_group": "C2/m", "property": "spin–orbit splittings at the band edges", "method": {"name": "r²SCAN with spin–orbit coupling", "program": "dft", "known_error": "In our tests on 11 semiconductors with no atom heavier than tellurium, r²SCAN's split-off energies were typically 5% under the measured ones (in Carrier and Wei, arXiv:cond-mat/0403409), while its gaps are usually too narrow, and its spin splittings have had only one test against measurement (Sakano et al., arXiv:1205.3005)."}, "notes": ["The bands, and so the gap, were made self-consistent with spin–orbit coupling, with no atom moved.", "The crystal has an inversion, which with time reversal keeps every level twofold, so no band's spins are split.", "Coordinates of k are in the reciprocal axes of the conventional cell.", "The remaining notes are on the crystal's structure and ground state.", "The gap in r²SCAN is typically 20 to 30% too narrow, by our tests."], "structure": {"cell": {"a": 9.933, "b": 5.711, "c": 4.707, "beta": 92.63}, "sites": [["Rb", "4i", 0.3418, 0, 0.2929], ["Si", "2a", 0, 0, 0], ["H", "4i", 0.1156, 0, 0.7993], ["F", "8j", 0.0828, 0.2187, 0.2024]], "relaxed_in": "r²SCAN", "starting_structure": "a calculated one from the Alexandria database"}, "values": {"r²SCAN_gap_without_the_coupling_eV": 7.02, "r²SCAN_gap_with_the_coupling_eV": 7.02, "valence_top_at": "zone-boundary point k = (1, 0, −0.5)", "conduction_bottom_at": "near k = (0.96, 0, 0.2)", "valence_spin_splitting_meV": 0, "valence_spin_splitting_coefficient_α_eV_Å": 0, "conduction_spin_splitting_meV": 0, "conduction_spin_splitting_coefficient_α_eV_Å": 0}, "ground_state": {"method": "r²SCAN", "program": "dft", "energy_above_hull_meV_per_atom": 6, "magnetic_order": "none"}, "notes_on_the_results": {"notes": ["Without the coupling, neither edge is a threefold level that lies clear of the other bands, so no split-off energy is given."]}, "run_times": {"this_property": ["r²SCAN+SOC single point with band energies (9 atoms, 72 k-points, with a search for the band edges over many further k-points): 13 s on 16 vCPUs (Intel Xeon)."]}}